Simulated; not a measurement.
{"formula": "BaLaIn2Sn2", "space_group": "P-3m1", "property": "orbital make-up of the electronic states", "method": {"name": "r²SCAN, with Löwdin's projections of the states", "program": "our DFT code", "known_error": "In our tests on 61 crystals, our DFT code and VASP agreed within 0.05 eV on a centre and 1 point on a share nine times in ten, but another choice of orbitals often changes a share by 10 to 60% of itself, and typically moves a centre by 0.1 eV, or by 0.3 for an early metal's d and 0.7 for a metal's p."}, "notes": ["Our DFT code projects the states on free atoms' orbitals, made orthogonal by Löwdin's method, and our own script averages over energy, so counts and shares are approximate.", "A shell's centre is the mean energy of the middle 80% of its filled states, over all its element's atoms, and its marks are the means around their 10% and 90% points. Its count includes its share of the bonds, so a formally empty shell has one too.", "Densities of states are of both spins, and are converged to about 5%, except beside narrow peaks and in dips. Those at the Fermi level are averaged over about 0.1 eV, so beside a steep edge they take in its tail.", "The rest of the states lies in shells that aren't named, such as most elements' outer s, or in no orbital, as between the atoms. Most metals' empty p shells aren't projected on, so their neighbours' counts and shares take in part of that weight.", "The empty d shell of Ba is projected on for the shares, and not for the counts.", "The d shells of Ba and La are wide enough to take in part of the neighbours' states, so their weight in the filled states and at the Fermi level can be too high.", "The f shell of La is empty in the free atom, so its count is mixed in from other states, and its weight in the filled states and at the Fermi level depends much on the projection.", "These states are calculated without spin–orbit coupling, which would split Ba 5p, In 5p and Sn 5p."], "values": {"filled_shells": {"Ba 5p": {"electrons_per_atom": 5.9, "centre_eV": -13.86, "lower_mark_eV": -14.0, "upper_mark_eV": -13.7}, "La 5d": {"electrons_per_atom": 2.1, "centre_eV": -1.97, "lower_mark_eV": -6.6, "upper_mark_eV": -0.3}, "La 4f": {"electrons_per_atom": 0.1, "centre_eV": -1.37, "lower_mark_eV": -4.4, "upper_mark_eV": -0.2}, "In 5s": {"electrons_per_atom": 1.3, "centre_eV": -5.26, "lower_mark_eV": -8.4, "upper_mark_eV": -1.4}, "In 5p": {"electrons_per_atom": 2.3, "centre_eV": -2.3, "lower_mark_eV": -7.7, "upper_mark_eV": -0.5}, "Sn 5s": {"electrons_per_atom": 1.3, "centre_eV": -7.46, "lower_mark_eV": -8.6, "upper_mark_eV": -4.1}, "Sn 5p": {"electrons_per_atom": 2.9, "centre_eV": -2.29, "lower_mark_eV": -5.4, "upper_mark_eV": -0.8}}, "states_at_the_fermi_level_per_eV_per_atom": 0.38, "mean_states_per_eV_per_atom_in_ranges_from_the_fermi_level": {"−1.5 to 0 eV": 0.61, "−0.3 to 0 eV": 0.49, "0 to 0.3 eV": 0.31, "0 to 1.5 eV": 0.46}, "shares_at_the_fermi_level_percent": {"La 5d": 24, "Sn 5p": 23, "In 5p": 20, "Ba 5d": 19, "In 5s": 6, "La 4f": 3, "Sn 5s": 1, "the rest": 4}, "states_at_the_fermi_level_per_eV_per_atom_of_its_element": {"Ba 5d": 0.44, "La 5d": 0.56, "La 4f": 0.077, "In 5s": 0.066, "In 5p": 0.23, "Sn 5s": 0.007, "Sn 5p": 0.26}}, "structure": {"cell": {"a": 4.731, "c": 10.246}, "sites": [["Ba", "1a", 0, 0, 0], ["La", "1b", 0, 0, 0.5], ["In", "2d", "1/3", "2/3", 0.22], ["Sn", "2d", "1/3", "2/3", 0.6841]], "relaxed_in": "r²SCAN", "starting_structure": "a calculated one from the Alexandria database"}, "ground_state": {"method": "r²SCAN", "program": "our DFT code", "energy_above_hull_meV_per_atom": 33, "magnetic_order": "none"}, "notes_on_the_results": {"notes": ["Energies are from the Fermi level, and states are counted down to −12 eV, or −17 for Ba 5p, La 5d, In 5s, In 5p, Sn 5s and Sn 5p. A shell may have gaps between its marks, so its centre is a mean and needn't be a level. Weight in a distant band can pull a mark far out, and the centre too.", "Within 1.5 eV of the Fermi level the density of states, per eV and atom and averaged over about 0.1 eV, is highest (1.54) at the upper end of that range. Within 1.5 eV of the Fermi level it is lowest (0.15) at +0.60 eV."]}, "run_times": {"this_property": ["Our DFT code, r²SCAN single point with density of states, 2 runs (6 atoms, 324 k-points, 1,792-point k-mesh for the density of states): 15 s each on 16 vCPUs (AMD EPYC).", "Of these, the runs added for the analysis of the shells (methods run: r²SCAN) used 4.0 vCPU-minutes.", "Of these, the runs added for the analysis of the Fermi level (methods run: r²SCAN) used 4.0 vCPU-minutes.", "A calculation may also rest on runs that weren't added for it."]}}